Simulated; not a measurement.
{"formula": "Fe2RhAu", "space_group": "P4/mmm", "property": "Mössbauer parameters", "of": {"nucleus": "197Au"}, "method": {"name": "r²SCAN", "program": "dft", "known_error": "Those of linear gold(I) were 11 to 38% too small, and those of square-planar gold(III) up to 1.9 mm/s off, most of all where the measured one is near zero. These runs use the DFT code's usual PAW data, as the ground state did."}, "notes": ["The hyperfine field rests on the calculated magnetic order, leaves out its orbital and dipolar parts, which can be as large, and isn't given as a value. It has hardly been tested at this nucleus, and may be several times off.", "Spin–orbit coupling is left out, which can move the gradients at and beside Au. In our tests it moved some heavy elements' by next to nothing, and Bi's in Bi₂Se₃ by over half.", "The gradients are those of the magnetic state, whose order, uneven filling of the orbitals or slight distortion can give a site a gradient or an asymmetry that the structure's symmetry forbids.", "The line was fitted to shifts from −1.47 to +2.45 mm/s, so one outside that range may be further off.", "The remaining notes are on the crystal's structure and ground state.", "r²SCAN puts the magnetic metals Cr, Fe and Co too low in energy beside many of their compounds, so one that has been made can seem unstable, most of all where that element is among its competing phases.", "The magnetic orders were compared without spin–orbit coupling, which is strong on Rh, and can change which is lowest.", "r²SCAN can give a metal moments that are too large, or that the real one lacks, and can choose the wrong order."], "values": {"sites": {"Au": {"isomer_shift_mm_per_s": null, "quadrupole_splitting_mm_per_s": 1.21, "Vzz_1e21_V_per_m2": 11.4, "asymmetry": 0, "Vzz_axis": "along c", "contact_hyperfine_field_T": null}}}, "structure": {"cell": {"a": 3.881, "c": 3.727}, "sites": [["Fe", "2e", 0, 0.5, 0.5], ["Rh", "1a", 0, 0, 0], ["Au", "1c", 0.5, 0.5, 0]], "relaxed_in": "r²SCAN", "starting_structure": "a calculated one from the Alexandria database"}, "ground_state": {"method": "r²SCAN", "program": "dft", "energy_above_hull_meV_per_atom": 97, "magnetic_order": "ferromagnetic"}, "notes_on_the_results": {"notes": ["The parameters are for atoms at rest. Velocities are for the γ ray of 77.3 keV. The splitting has the sign of eQVzz, for the ground level's tabulated quadrupole moment Q of +547 mb (Stone, IAEA, INDC(NDS)-0833, 2021).", "At Au the isomer shift comes out as +3.63 mm/s.", "At Au the calculation gives a contact hyperfine field of −123.0 T, counted as positive along the crystal's net spin moment.", "By Löwdin's projections in the DFT code, Au's d orbitals hold 9.60 electrons, and dxy + dx²−y² − (dxz + dyz)/2 − dz² is 0.00, with z along the axis of Vzz. These counts move charge from anions to cations, so they compare only between sites with like neighbours, and to about 0.03 electron. A positive imbalance makes Vzz more positive, but uneven p orbitals, which aren't counted, often outweigh it.", "The isomer shift is against a source in Pt, from the density at the nucleus by a straight line that is fitted to the measured shifts of 12 sites. It misses those by nearly a fifth of their range, so the shift isn't given as a value."]}, "run_times": {"this_property": ["r²SCAN single point with electric field gradients (4 atoms, 17,640 k-points, spin-polarised): 51 s on 16 vCPUs (Intel Xeon).", "r²SCAN single point with electric field gradients on a coarser k-mesh as a check (4 atoms, 6,750 k-points, spin-polarised): 90 s on 4 vCPUs (Intel Xeon).", "r²SCAN single point (4 atoms, 3,718 k-points, spin-polarised): 2.7 min on 4 vCPUs (Intel Xeon).", "Together these used 30 vCPU-minutes."]}}